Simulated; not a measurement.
{"material": "amorphous SiO₂/largely crystalline HfO₂ with an oxide layer of 75% Ti and 25% Yb", "family": "dipole layers between amorphous silica and largely crystalline hafnia", "design": {"dopant": "Ti", "codopant": "Yb", "share": 25}, "added_cations_1e14_per_cm2": {"Ti": 5.44, "Yb": 1.81}, "method": "Learned potentials made this structure. NEP89 quenched the two films, and PET-MAD relaxed them, and then, with every mass set to 25 u, melted the middle of the stack at 5000 K, held it at 3200 K for 4.5 ps, cooled it to 1400 K in 9 ps and then to 100 K, and relaxed it. r²SCAN in VASP at 420 eV (PAW, Γ point, dipole correction) then relaxed it for up to 12 steps, towards 0.12 eV/Å. Atoms tagged 0 stayed where the potentials put them, and those tagged 2 moved as one body. A threshold shift is the vacuum step of a blank, which is the same stack with a layer of HfO₂, less this stack's. The learned potential is poor for open 4f shells, so it melted Lu in place of Yb, and only the DFT relaxation tells the two apart. There Yb is trivalent, with its 4f electrons held in the core, so their levels are left out of the gap. Our DFT code has no PAW file of Eu, Gd or Yb with 4f in the core, so VASP calculated these cells. The undoped ones are our DFT code's.", "check_against_measurements": "This method missed its check: for six elements, differences between mean shifts were 0.32 V off, where 0.25 was allowed and predicting no change gives 0.44. That supports a large change's direction, and not its size. The other quantities are unchecked. Measured with Ti alone, in other stacks: about +0.25 V for 1 nm of its oxide (Maeng et al., Applied Physics Letters 96, 082905, 2010). No measured shift was compared for Yb.", "limits": "There is no silicon channel, gate metal or fixed charge, and the layer was put at the interface by hand. The potentials have no explicit long-range electrostatics. PET-MAD's energies favour large dipoles more than r²SCAN's do, so it probably exaggerates differences between layers. The slab's free faces can set its gap. The melt's height is fixed by an assumed volume for each oxide, which the added thickness mostly repeats.", "note": "This is one small glass. Its step scatters from glass to glass by 0.6 to 1.2 V, depending on the layer, so only the mean of many is a prediction. A state's shares are of its weight inside VASP's PAW spheres, and another division would give other shares.", "zero_of_the_shifts": "The blank only adds HfO₂ to HfO₂, which should shift nothing, yet its vacuum step lies 0.26 ± 0.05 V from that of the stack with no layer, for an unknown cause. So the zero of these shifts is unsure by about that much, and those from the blank were mostly more negative than the measured ones. This layer's mean shift is negative from the blank and positive from the stack with no layer, so the calculation doesn't show which way it moves a threshold.", "threshold_shift_of_all_cells_V": {"mean": -0.087, "standard_error": 0.07, "cells": 126, "mean_from_the_stack_with_no_layer": 0.182}, "r2SCAN": {"vacuum_step_hafnia_less_silica_eV": -1.468, "slab_gap_eV": 3.34, "highest_filled_state_shares": {"Si": 0.0, "O": 0.95, "Hf": 0.05, "Yb": 0.0, "Ti": 0.0}, "lowest_empty_state_shares": {"Si": 0.0, "O": 0.09, "Hf": 0.02, "Yb": 0.01, "Ti": 0.87}, "threshold_shift_V": -0.934, "largest_force_left_eV_per_angstrom": 0.097, "dopants": {"Ti": {"effective_coordination_number": 4.38, "oxygen_bond_angstrom": 1.869, "share_of_its_oxygens_on_Si": 0.43, "share_of_its_oxygens_on_Hf": 0.39}, "Yb": {"effective_coordination_number": 4.17, "oxygen_bond_angstrom": 2.159, "share_of_its_oxygens_on_Si": 0.5, "share_of_its_oxygens_on_Hf": 0.2}}, "Si_O_Si_bridges": 41, "oxygens_on_one_Si": 14, "O_O_bonds": 0}, "structure_from_the_learned_potentials": {"cell_angstrom": [10.5, 10.5, 29.0], "elements": "Si O O O O O Si Si Si O O Si O O O O Si O Si O O Si Si O O O Si O O Si O O Si Si O Si O Si O O Si Si Si O O O O O Si O O O O O O O O O Si O O O Si O Si O Si O O O Si O Hf Hf Hf O O O O O O O O O O O O Hf Hf Hf O O Hf Hf Hf O Hf Hf O Hf Hf O O O O O Hf O O O Hf Hf O Hf O O O Hf O Hf O O O O O O O O Hf O O O O O O Hf Hf Hf O Hf O O O O Yb O O O O O O Ti O O O O O Ti O Ti Ti Yb O O O Ti Ti", "tags": "11100010111010010101100000010100011110001100100101010010101101101001010122221122211221111112112221212121112211112111221221111222221221212221112211111111111111111111111", "positions_angstrom": [[6.498, 3.424, 12.556], [9.317, 5.002, 9.722], [5.17, 9.356, 9.989], [1.648, 9.165, 5.593], [3.771, 7.743, 5.216], [7.476, 1.032, 5.856], [4.398, 8.562, 13.681], [8.667, 5.42, 8.27], [6.216, 6.982, 15.111], [1.22, 1.06, 12.238], [5.842, 3.744, 11.09], [5.131, 8.196, 6.002], [1.017, 8.878, 11.861], [7.151, 5.95, 8.15], [3.136, 3.356, 7.159], [6.89, 9.243, 12.203], [9.757, 3.975, 6.247], [5.829, 4.356, 13.706], [4.71, 3.02, 7.131], [3.546, 2.536, 10.878], [1.544, 4.4, 9.316], [0.182, 9.459, 6.209], [2.316, 7.725, 5.912], [6.136, 0.165, 7.879], [9.752, 8.157, 5.872], [8.655, 4.036, 7.436], [6.038, 0.501, 6.319], [2.681, 10.152, 10.413], [9.465, 2.635, 5.442], [0.324, 4.877, 10.355], [4.958, 1.707, 6.193], [1.26, 6.576, 5.493], [10.224, 6.617, 6.057], [3.777, 8.962, 10.64], [3.823, 8.67, 12.207], [5.067, 2.578, 10.275], [8.627, 0.428, 12.055], [5.891, 5.716, 7.161], [1.317, 1.88, 8.46], [0.708, 3.971, 6.964], [6.246, 10.414, 9.451], [5.673, 4.064, 15.299], [0.189, 0.71, 8.619], [9.818, 6.382, 7.629], [9.16, 8.232, 11.231], [0.458, 9.828, 7.785], [9.933, 0.17, 5.494], [5.934, 1.205, 10.372], [9.016, 1.282, 6.21], [8.048, 0.862, 14.471], [6.062, 6.858, 5.987], [0.084, 0.249, 10.142], [9.345, 1.273, 7.83], [4.539, 5.926, 8.052], [3.421, 7.582, 9.869], [2.402, 7.455, 7.522], [10.36, 7.1, 13.364], [9.585, 5.311, 5.319], [1.257, 10.307, 11.186], [0.46, 3.688, 11.512], [4.741, 8.423, 7.573], [5.353, 9.895, 14.091], [0.022, 7.591, 11.853], [5.104, 2.772, 8.675], [8.199, 9.533, 11.286], [5.697, 9.625, 5.496], [1.774, 3.389, 8.029], [0.618, 6.358, 10.964], [5.662, 4.224, 6.561], [4.263, 5.016, 18.133], [3.788, 7.325, 8.329], [7.731, 9.852, 9.758], [4.418, 4.529, 23.345], [7.918, 9.782, 23.363], [6.168, 1.865, 22.248], [7.918, 0.75, 21.97], [2.687, 4.68, 20.03], [1.071, 4.996, 18.073], [6.17, 8.487, 23.732], [4.419, 3.276, 21.76], [7.922, 8.531, 21.777], [9.052, 9.002, 15.472], [9.937, 6.394, 16.258], [6.166, 5.676, 23.777], [6.165, 0.43, 23.784], [7.883, 2.025, 18.261], [6.391, 4.692, 19.323], [2.622, 6.169, 18.621], [4.386, 8.79, 19.72], [5.893, 6.332, 18.109], [6.063, 7.365, 20.02], [4.418, 0.749, 21.963], [9.824, 6.118, 18.267], [1.028, 3.542, 19.564], [4.418, 9.783, 23.36], [0.918, 0.75, 21.963], [0.918, 4.53, 23.35], [8.053, 3.556, 19.592], [4.421, 8.529, 21.776], [4.535, 9.876, 16.081], [7.917, 4.529, 23.348], [9.533, 9.894, 19.999], [2.668, 0.433, 23.781], [8.084, 3.475, 12.52], [2.676, 7.417, 20.203], [4.498, 2.12, 18.286], [2.67, 7.119, 22.257], [9.665, 3.237, 23.723], [1.547, 2.52, 17.806], [2.661, 9.911, 19.878], [4.504, 3.593, 19.629], [0.868, 8.869, 19.702], [9.671, 8.489, 23.733], [7.893, 8.554, 19.63], [9.74, 4.686, 19.88], [9.657, 7.399, 20.062], [7.919, 6.004, 21.965], [9.668, 1.868, 22.252], [6.294, 0.4, 16.462], [9.67, 7.12, 22.258], [2.67, 5.678, 23.778], [0.768, 10.496, 18.336], [8.062, 9.955, 18.064], [9.82, 2.09, 19.943], [2.639, 2.136, 20.111], [2.67, 3.238, 23.715], [0.914, 3.277, 21.766], [9.669, 0.432, 23.784], [2.668, 1.866, 22.246], [7.918, 3.277, 21.763], [3.057, 0.783, 16.27], [9.668, 5.678, 23.778], [0.92, 6.002, 21.964], [7.681, 6.786, 14.512], [0.919, 8.528, 21.776], [6.163, 0.891, 18.514], [0.918, 9.784, 23.359], [6.169, 7.12, 22.256], [6.167, 3.235, 23.717], [2.69, 0.918, 18.416], [9.842, 3.103, 15.035], [4.202, 7.503, 18.148], [4.42, 6.002, 21.959], [2.668, 8.49, 23.73], [2.393, 2.729, 15.77], [5.96, 8.086, 16.272], [6.204, 2.239, 20.157], [7.872, 7.027, 18.208], [5.214, 7.179, 13.856], [5.996, 1.886, 12.902], [2.26, 3.075, 13.63], [6.832, 0.332, 13.213], [6.203, 9.891, 19.869], [4.412, 10.106, 18.109], [8.784, 4.307, 17.63], [3.373, 8.708, 14.912], [6.954, 3.207, 15.794], [9.37, 7.292, 14.895], [5.9, 5.596, 16.004], [8.671, 2.971, 16.372], [2.067, 2.724, 11.975], [9.532, 2.2, 13.088], [9.451, 1.098, 16.681], [0.991, 7.522, 18.239], [4.237, 3.55, 15.704], [8.176, 10.398, 16.122], [9.562, 0.689, 18.654]]}, "structure_after_r2SCAN": {"cell_angstrom": [10.5, 10.5, 29.0], "elements": "Si O O O O O Si Si Si O O Si O O O O Si O Si O O Si Si O O O Si O O Si O O Si Si O Si O Si O O Si Si Si O O O O O Si O O O O O O O O O Si O O O Si O Si O Si O O O Si O Hf Hf Hf O O O O O O O O O O O O Hf Hf Hf O O Hf Hf Hf O Hf Hf O Hf Hf O O O O O Hf O O O Hf Hf O Hf O O O Hf O Hf O O O O O O O O Hf O O O O O O Hf Hf Hf O Hf O O O O Yb O O O O O O Ti O O O O O Ti O Ti Ti Yb O O O Ti Ti", "tags": "11100010111010010101100000010100011110001100100101010010101101101001010122221122211221111112112221212121112211112111221221111222221221212221112211111111111111111111111", "positions_angstrom": [[6.719, 3.403, 12.563], [9.37, 4.993, 9.713], [5.312, 9.316, 10.009], [1.648, 9.165, 5.593], [3.771, 7.743, 5.216], [7.476, 1.032, 5.856], [4.708, 8.559, 13.712], [8.667, 5.42, 8.27], [6.557, 6.987, 15.152], [1.344, 1.095, 12.222], [6.023, 3.714, 11.107], [5.131, 8.196, 6.002], [1.151, 8.899, 11.861], [7.151, 5.95, 8.15], [3.136, 3.356, 7.159], [7.046, 9.265, 12.198], [9.757, 3.975, 6.247], [6.105, 4.343, 13.744], [4.71, 3.02, 7.131], [3.686, 2.572, 10.931], [1.581, 4.4, 9.308], [0.182, 9.459, 6.209], [2.316, 7.725, 5.912], [6.136, 0.165, 7.879], [9.752, 8.157, 5.872], [8.655, 4.036, 7.436], [6.038, 0.501, 6.319], [2.845, 10.167, 10.47], [9.465, 2.635, 5.442], [0.381, 4.884, 10.355], [4.958, 1.707, 6.193], [1.26, 6.576, 5.493], [10.224, 6.617, 6.057], [3.923, 8.948, 10.69], [4.039, 8.66, 12.267], [5.19, 2.591, 10.278], [8.809, 0.415, 12.059], [5.891, 5.716, 7.161], [1.317, 1.88, 8.46], [0.708, 3.971, 6.964], [6.34, 10.407, 9.445], [5.96, 4.089, 15.349], [0.189, 0.71, 8.619], [9.818, 6.382, 7.629], [9.298, 8.236, 11.233], [0.458, 9.828, 7.785], [9.933, 0.17, 5.494], [6.032, 1.208, 10.354], [9.016, 1.282, 6.21], [8.389, 0.854, 14.501], [6.062, 6.858, 5.987], [0.199, 0.232, 10.144], [9.345, 1.273, 7.83], [4.539, 5.926, 8.052], [3.484, 7.607, 9.885], [2.402, 7.455, 7.522], [10.591, 7.081, 13.354], [9.585, 5.311, 5.319], [1.393, 10.329, 11.182], [0.591, 3.729, 11.545], [4.741, 8.423, 7.573], [5.623, 9.925, 14.125], [0.168, 7.6, 11.842], [5.104, 2.772, 8.675], [8.343, 9.542, 11.261], [5.697, 9.625, 5.496], [1.774, 3.389, 8.029], [0.711, 6.371, 10.923], [5.662, 4.224, 6.561], [4.751, 4.944, 18.251], [3.788, 7.325, 8.329], [7.85, 9.882, 9.741], [4.9, 4.488, 23.391], [8.401, 9.741, 23.409], [6.65, 1.824, 22.294], [8.4, 0.709, 22.017], [3.148, 4.628, 20.095], [1.535, 4.954, 18.159], [6.652, 8.447, 23.778], [4.902, 3.236, 21.806], [8.404, 8.49, 21.824], [9.442, 8.958, 15.5], [10.426, 6.346, 16.32], [6.648, 5.636, 23.824], [6.647, 0.39, 23.83], [8.313, 1.993, 18.297], [6.867, 4.627, 19.435], [3.105, 6.107, 18.7], [4.853, 8.731, 19.771], [6.381, 6.237, 18.235], [6.543, 7.307, 20.087], [4.9, 0.708, 22.009], [10.298, 6.076, 18.323], [1.489, 3.506, 19.636], [4.9, 9.743, 23.406], [1.4, 0.71, 22.01], [1.4, 4.49, 23.396], [8.527, 3.494, 19.66], [4.903, 8.488, 21.822], [4.949, 9.831, 16.144], [8.399, 4.488, 23.394], [9.993, 9.839, 20.039], [3.15, 0.393, 23.827], [8.308, 3.427, 12.513], [3.166, 7.37, 20.259], [4.959, 2.059, 18.364], [3.152, 7.078, 22.303], [10.147, 3.196, 23.77], [1.969, 2.461, 17.898], [3.128, 9.856, 19.92], [4.966, 3.521, 19.704], [1.333, 8.826, 19.758], [10.153, 8.449, 23.78], [8.366, 8.517, 19.681], [10.2, 4.631, 19.926], [10.128, 7.354, 20.113], [8.401, 5.964, 22.011], [10.15, 1.827, 22.298], [6.705, 0.382, 16.521], [10.152, 7.08, 22.304], [3.152, 5.637, 23.824], [1.233, 10.432, 18.389], [8.514, 9.921, 18.11], [10.271, 2.043, 19.99], [3.115, 2.093, 20.17], [3.152, 3.197, 23.762], [1.396, 3.236, 21.812], [10.152, 0.392, 23.831], [3.15, 1.826, 22.292], [8.4, 3.237, 21.809], [3.476, 0.757, 16.357], [10.15, 5.637, 23.824], [1.402, 5.961, 22.01], [8.046, 6.676, 14.654], [1.401, 8.487, 21.822], [6.61, 0.831, 18.573], [1.4, 9.743, 23.405], [6.651, 7.079, 22.302], [6.649, 3.195, 23.763], [3.15, 0.873, 18.486], [10.112, 3.086, 15.065], [4.709, 7.426, 18.223], [4.902, 5.962, 22.006], [3.15, 8.449, 23.776], [2.703, 2.656, 15.824], [6.366, 8.156, 16.252], [6.677, 2.168, 20.213], [8.332, 6.992, 18.263], [5.611, 7.219, 13.853], [6.228, 1.869, 12.942], [2.42, 3.038, 13.689], [7.101, 0.332, 13.26], [6.669, 9.82, 19.907], [4.865, 10.054, 18.171], [9.196, 4.288, 17.698], [3.756, 8.658, 15.012], [7.252, 3.261, 15.886], [9.739, 7.23, 14.975], [6.154, 5.628, 16.052], [8.981, 2.96, 16.442], [2.208, 2.774, 12.004], [9.762, 2.177, 13.139], [9.872, 1.069, 16.702], [1.471, 7.466, 18.323], [4.526, 3.536, 15.736], [8.573, 10.376, 16.152], [10.029, 0.646, 18.676]]}, "run_times": ["melt and quench of 2 cells with the learned potential PET-MAD, 64 runs (167 atoms): 2,597 to 5,814 s each on 4 vCPUs (AMD EPYC, Intel Xeon).", "r²SCAN relaxation in VASP, 128 runs (167 atoms): 1,083 to 16,173 s each on 16 vCPUs (AMD EPYC, Intel Xeon).", "HSE06 single point in VASP, 4 runs (167 atoms): 1,856 to 2,210 s each on 16 vCPUs (AMD EPYC, Intel Xeon)."]}